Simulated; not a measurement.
{"formula": "SrAgIrF6", "space_group": "P-31c", "property": "band gap", "method": {"name": "HSE06, without phonons or spin–orbit coupling, but for the values that name the coupling", "program": "dft", "known_error": "We have no test on such crystals, and in our tests on nine compounds of Pd, Pt or Ir without moments, none an oxide, fluoride or chloride, HSE06 missed the measured gap by 0.3 eV on average, either way."}, "notes": ["If this gap lies between the filled and the empty d levels of Ir, excitations within that shell can absorb light far below it.", "The change that spin–orbit coupling makes to the gap is from HSE06 made self-consistent with it."], "caution": "The crystal's structure or ground state is in some doubt; see the notes after the results.", "values": {"band_gap_eV": 3.77, "gap_type": "direct", "valence_top_at": "Γ", "conduction_bottom_at": "Γ", "least_direct_gap_eV": 3.77, "band_gap_with_spin_orbit_eV": 3.4, "least_direct_gap_with_spin_orbit_eV": 3.4}, "structure": {"cell": {"a": 6.322, "c": 7.324}, "sites": [["Ag", "2b", 0, 0, 0], ["Sr", "2c", "1/3", "2/3", 0.25], ["Ir", "2d", "2/3", "1/3", 0.25], ["F", "12i", 0.0542, 0.3839, 0.6206]], "relaxed_in": "r²SCAN", "starting_structure": "a calculated one from the Alexandria database"}, "ground_state": {"method": "r²SCAN", "program": "dft", "energy_above_hull_meV_per_atom": 76, "band_gap_eV": 2.32, "band_gap_with_spin_orbit_eV": 2.0, "magnetic_order": "none"}, "notes_on_the_results": {"notes": ["The remaining notes are on the crystal's structure and ground state.", "The crystal's relaxation moved far from the starting structure."]}, "run_times": {"this_property": ["HSE06 single point with band energies (18 atoms, 4×4×4 k-mesh, bands at 3 k-points): 44 s on 16 vCPUs (AMD EPYC).", "HSE06 single point (18 atoms, 3×3×3 k-mesh): 12 s on 16 vCPUs (AMD EPYC).", "HSE06+SOC single point (18 atoms, 3×3×3 k-mesh): 99 s on 16 vCPUs (AMD EPYC).", "Together these used 41 vCPU-minutes."]}}